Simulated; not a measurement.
{"formula": "CuFeO2", "space_group": "R-3m", "property": "the optical frequencies, with the atoms that move in each", "method": {"name": "lattice dynamics at Γ, starting from the crystal as relaxed in vdW-DF2", "program": "VASP 6.6.1", "run_in": "vdW-DF2", "as_run": ["VASP calculated the vibrations at Γ from displacements in vdW-DF2, for the relaxed crystal, in its magnetic order and averaged over that order's domains."], "in_general": "The harmonic frequencies at the zone centre of the primitive cell are calculated in the ground state's own method and magnetic order, for a metal or an insulator. They leave out the longitudinal shift, anharmonicity and the rest of the zone, so they can't show that a crystal is stable. Against 15 or more crystals' measurements, r²SCAN's and HSE06's highest frequency was typically 2 or 3% off, more if soft. Our DFT code gives the force constants, or VASP the forces on displaced atoms, from which our own scripts take them. The scripts impose the crystal's symmetry and the acoustic sum rule, and find the modes.", "caveats": ["The ground state's runs didn't search the filling of the open d or f shell, so a state of lower energy, perhaps with a gap, may have been missed."]}, "notes": ["VASP calculated the vibrations at Γ from displacements in vdW-DF2, for the relaxed crystal, in its magnetic order and averaged over that order's domains."], "values": {"lowest_optical_vibration_at_Γ_in_cm⁻¹": 109, "highest_vibration_at_Γ_without_the_longitudinal_shift_in_cm⁻¹": 587}, "structure": {"cell": {"a": 3.134, "c": 17.435}, "sites": [["Cu", "3a", 0, 0, 0], ["Fe", "3b", 0, 0, 0.5], ["O", "6c", 0, 0, 0.1072]], "relaxed_in": "vdW-DF2", "starting_structure": "a measured one from the Crystallography Open Database"}, "notes_on_the_results": {"notes": ["Optical vibrations at Γ in cm⁻¹, each with the element that has the largest share of its kinetic energy: 109 (×2, 51% Cu), 261 (×2, 78% O), 267 (×2, 100% O), 285 (61% Fe), 542 (74% O), 587 (100% O).", "Each element's frequency in cm⁻¹, if one of its atoms moved in every primitive cell, all in step, with the other atoms held, as a root mean square over sites and directions: Cu 200, Fe 169 and O 369. That leaves out the forces between an atom and its own copies, the nearest 3.1 Å away, so an atom that moved alone could be far faster. The root mean square of all the frequencies at Γ, with the three acoustic ones as zero, is 292 cm⁻¹."]}, "run_times": {"this_calculation": ["VASP, vdW-DF2 forces in one displaced cell for Γ phonons, 12 runs (8 atoms, 864 k-points, spin-polarised): 7.2 to 23 min each on 16 vCPUs, summing to 3.2 h."]}}